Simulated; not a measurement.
{"formula": "Cs2NaYBr6", "space_group": "Fm-3m", "property": "relaxed structure and formation energy", "method": {"name": "r²SCAN+rVV10", "program": "dft", "known_error": "On compounds with a large volume per atom in our tests, it missed measured formation enthalpies by 0.06 eV per atom and volumes by 1.7% on average. Its competing phases and elements may have used any of our builds. Put on one zero, their energies agreed within 0.13 meV per atom in nine of ten, but about one magnetic run in fifty ended in another state."}, "notes": ["A learned potential took the relaxation's first steps, and DFT finished it. No distortion of lower symmetry was looked for, except any that an order of spins or orbitals brings, so the crystal may be unstable against one.", "The hull is built from a list of measured and predicted phases of these elements, in the same method. Most of those were relaxed by a learned potential and then loosely by DFT, which in a few left the potential's cell as it was.", "In our tests the cohesive energies of 22 transition metals missed by 0.4 eV per atom on average, and a compound carries its elements' errors in proportion.", "The formation energy is relative to bcc Cs, bcc Na, hcp Y (ferromagnetic in r²SCAN+rVV10, unlike the real metal; the moments lower that metal by about 40 meV per Y atom) and solid Br₂.", "Our list of phases has no other structure of this formula, so none was compared.", "The gap of a halide in r²SCAN+rVV10 is typically 25 to 35% too narrow, by our tests."], "structure": {"cell": {"a": 11.211}, "sites": [["Cs", "8c", 0.25, 0.25, 0.25], ["Na", "4a", 0, 0, 0], ["Y", "4b", 0.5, 0.5, 0.5], ["Br", "24e", 0.2532, 0, 0]], "relaxed_in": "r²SCAN+rVV10", "before_relaxation": {"source": "a measured one from the Crystallography Open Database", "space_group": "Fm-3m", "cell": {"a": 11.305}, "sites": [["Cs", "8c", 0.25, 0.25, 0.25], ["Na", "4a", 0, 0, 0], ["Y", "4b", 0.5, 0.5, 0.5], ["Br", "24e", 0.2554, 0, 0]]}}, "values": {"formation_energy_eV_per_atom": -2.106, "energy_above_hull_meV_per_atom": 0, "cohesive_energy_eV_per_atom": 3.7, "band_gap_eV": 4.69, "gap_is_direct": true, "least_direct_gap_eV": 4.69, "density_g_per_cm3": 4.04, "volume_Å3_per_atom": 35.23, "magnetic_order": "none", "dimensions_of_bonding": 3, "is_polar": false, "nearest_neighbours_Å": {"Y–Br": 2.77, "Na–Br": 2.84, "Cs–Br": 3.96}, "neighbours": {"Cs": "12 Br at 3.96 Å [CsBr₁₂ cuboctahedron]", "Na": "6 Br at 2.84 Å [NaBr₆ octahedron]", "Y": "6 Br at 2.77 Å [YBr₆ octahedron]", "Br": "1 Y at 2.77 Å, 1 Na at 2.84 Å and 4 Cs at 3.96 Å"}, "lowest_mixture_of_other_formulas": [{"formula": "Cs3Y2Br9", "space_group": "R-3c", "share_of_atoms": 0.467, "formation_energy_eV_per_atom": -2.172, "structure_is_from": "the Materials Project"}, {"formula": "Cs3YBr6", "space_group": "P4_2/m", "share_of_atoms": 0.333, "formation_energy_eV_per_atom": -2.163, "structure_is_by_analogy": true}, {"formula": "NaBr", "space_group": "Fm-3m", "share_of_atoms": 0.2, "formation_energy_eV_per_atom": -1.8, "structure_is_from": "the Materials Project"}], "energy_above_that_mixture_meV_per_atom": -11}, "measured": ["Measured at an unlisted temperature: a = 11.305 Å (Reber et al., Inorganic Chemistry 28, 3249, 1989; COD 4344488). The relaxed volume is 2.5% smaller. In the measured cell, the relaxed fractional coordinates put every atom within 0.03 Å of its measured place.", "Measured on Cs2NaYBr6 (Fm-3m): density 3.9 g/cm³ (Ce-doped).", "Measured: volume 36.12 Å³/atom (diffraction)."], "notes_on_the_results": {"notes": ["Through its 6 Br, Na shares corners with 6 Y. Through its 6 Br, Y shares corners with 6 Na. That count leaves out Cs.", "The relaxed crystal is itself among the listed phases, one from the Materials Project, and the Materials Project or the COD lists a sample in its space group.", "No moments survive from a start with parallel spins.", "The band gap is direct, at Γ."]}, "run_times": {"relaxation_and_ground_state": ["r²SCAN+rVV10 single point (10 atoms, 3×3×3 k-mesh, spin-polarised): 10 s on 4 vCPUs (AMD EPYC).", "r²SCAN+rVV10 relaxation (10 atoms, 3×3×3 k-mesh, 5 steps): 10 s on 4 vCPUs (AMD EPYC).", "r²SCAN+rVV10 relaxation (10 atoms, 5×5×5 k-mesh, 2 steps): 6 s on 16 vCPUs (AMD EPYC).", "r²SCAN+rVV10 single point with band energies, 2 runs (10 atoms, 3×3×3 k-mesh): 7 s (bands at 2 k-points) and 9 s (bands at 20 k-points) on 4 vCPUs (AMD EPYC).", "Together these used 4.0 vCPU-minutes."]}}